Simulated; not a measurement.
{"formula": "Ba2Cu(BO3)2", "space_group": "C2/m", "property": "relaxed structure and formation energy", "method": {"name": "r²SCAN", "program": "dft", "known_error": "On oxides and halides in our tests, it missed measured formation enthalpies by 0.07 eV per atom and volumes by 1% on average. Its competing phases and elements may have used any of our builds. Put on one zero, their energies agreed within 0.13 meV per atom in nine of ten, but about one magnetic run in fifty ended in another state."}, "notes": ["The hull is built from a list of measured and predicted phases of these elements, in the same method. Most of those were relaxed by a learned potential and then loosely by DFT, which in a few left the potential's cell as it was.", "In our tests the cohesive energies of 22 transition metals missed by 0.4 eV per atom on average, and a compound carries its elements' errors in proportion.", "A label such as O1 counts that element's sites, in the structure's order.", "The formation energy is relative to bcc Ba, fcc Cu, α-rhombohedral B and O₂ molecules.", "Its gap is called direct or indirect in the zone of the magnetic cell, which is twice as large as the crystal's primitive cell and folds its bands.", "r²SCAN can choose the wrong magnetic order, or give one to a crystal that really has none."], "caution": "Some of these results are doubtful; see the notes after them.", "values": {"formation_energy_eV_per_atom": -2.588, "energy_above_hull_meV_per_atom": 6, "cohesive_energy_eV_per_atom": 5.99, "band_gap_eV": 1.79, "gap_is_direct": true, "least_direct_gap_eV": 1.79, "density_g_per_cm3": 5.04, "volume_Å3_per_atom": 13.65, "magnetic_order": "antiferromagnetic", "kind_of_order_is_decided_in_this_method": true, "net_moment_μB_per_formula_unit": 0.0, "dimensions_of_bonding": 3, "is_polar": false, "nearest_neighbours_Å": {"B–O": 1.36, "Cu–O": 1.95, "Ba–O": 2.66}, "neighbours": {"Ba": "9 O at 2.66 to 3.12 Å", "Cu": "4 O at 1.95 Å [CuO₄ square, angles 86 to 94°]", "B": "3 O (1 at 1.36 and 2 at 1.40 Å)", "O1": "1 B at 1.36 Å and 3 Ba (1 at 2.66 and 2 at 2.74 Å)", "O2": "1 B at 1.40 Å, 1 Cu at 1.95 Å (B–O–Cu 121°) and 3 Ba (2 at 2.81 and 1 at 3.12 Å)"}, "shortest_distances_of_other_pairs_Å": {"Ba–B": 3.28, "Ba–Cu": 3.35, "Ba–Ba": 3.8}, "lowest_mixture_of_other_formulas": [{"formula": "Ba3(BO3)2", "space_group": "C2/c", "share_of_atoms": 0.5, "formation_energy_eV_per_atom": -3.026, "structure_is_from": "our own calculations"}, {"formula": "BaB2O4", "space_group": "P2_1/c", "share_of_atoms": 0.318, "formation_energy_eV_per_atom": -2.903, "structure_is_from": "our own calculations"}, {"formula": "CuO", "space_group": "C2/c", "share_of_atoms": 0.182, "formation_energy_eV_per_atom": -0.771, "structure_is_from": "the Materials Project"}], "energy_above_that_mixture_meV_per_atom": -11}, "measured": ["Measured on Ba2CuB2O6 (Pnma): volume 14.30 Å³/atom (diffraction)."], "structure": {"cell": {"a": 10.697, "b": 5.044, "c": 6.171, "beta": 115.6}, "sites": [["Ba", "4i", 0.1944, 0, 0.6961], ["Cu", "2a", 0, 0, 0], ["B", "4i", 0.4817, 0, 0.2233], ["O", "4i", 0.3448, 0, 0.1709], ["O", "8j", 0.0562, 0.2644, 0.255]], "relaxed_in": "r²SCAN", "before_relaxation": {"source": "a calculated one from the Open Quantum Materials Database", "space_group": "C2/m", "cell": {"a": 10.074, "b": 5.118, "c": 6.237, "beta": 116.12}, "sites": [["Ba", "4i", 0.1996, 0, 0.6898], ["Cu", "2a", 0, 0, 0], ["B", "4i", 0.4602, 0, 0.2203], ["O", "4i", 0.3149, 0, 0.172], ["O", "8j", 0.0402, 0.2666, 0.2514]]}}, "notes_on_the_results": {"notes": ["DFT reaches this structure both by itself and after a learned potential has taken the relaxation's first steps. No distortion of lower symmetry was looked for, except any that an order of spins or orbitals brings, so the crystal may be unstable against one.", "Through its 9 O, Ba shares a face with 1 Ba, edges with 4 Ba, 2 Cu and 3 B, and corners with 6 Ba, 2 Cu and 3 B. Through its 4 O, Cu shares edges with 4 Ba, and corners with 4 Ba and 4 B. Through its 3 O, B shares edges with 3 Ba, and corners with 3 Ba and 2 Cu.", "The crystal lies 6 meV per atom above another structure of this formula, one from the Materials Project in space group Pnma. That structure has a formation energy of −2.594 eV per atom and 14.4 Å³ per atom, and is listed with 88 atoms in its primitive cell. On its own mesh of k-points, that structure's gap is 1.6 eV in r²SCAN (a full calculation may find another magnetic order, and a gap that differs by about 1 eV). The Materials Project or the COD lists a sample in that space group.", "The BaB₂O₄ in the mixture lies 8 meV per atom below a measured form, which is in space group R3c (COD 2015570).", "Without a U, the gap in r²SCAN of a compound with moments on an open d shell can be several times too narrow."]}, "run_times": {"relaxation_and_ground_state": ["The learned potential PET-MAD, first guess at the structure, which DFT may not use (11 atoms): 12 s on 4 vCPUs (Intel Xeon).", "r²SCAN single point, 7 runs (11 atoms): from 8 s (100 k-points, light settings) to 15 s (96 k-points, spin-polarised, light settings) on 4 vCPUs (AMD EPYC), summing to 85 s.", "r²SCAN single point, 8 runs (spin-polarised): from 8 s (22 atoms, 48 k-points, light settings) to 21 s (22 atoms, 140 k-points) on 16 vCPUs (AMD EPYC), summing to 93 s.", "r²SCAN relaxation, 4 runs (spin-polarised): from 7 s (11 atoms, 60 k-points, 2 steps) to 16 s (22 atoms, 36 k-points, 6 steps) on 16 vCPUs (AMD EPYC), summing to 48 s.", "r²SCAN single point with band energies, 2 runs (22 atoms, 140 k-points, spin-polarised): 31 s (bands at 54 k-points) and 47 s (bands at 118 k-points) on 16 vCPUs (AMD EPYC).", "Together these used 65 vCPU-minutes."]}}